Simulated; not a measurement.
{"formula": "La2MgGe2", "space_group": "P4/mbm", "property": "orbital make-up of the electronic states", "method": {"name": "r²SCAN, with Löwdin's projections of the states", "program": "our DFT code", "known_error": "In our tests on 61 crystals, our DFT code and VASP agreed within 0.05 eV on a centre and 1 point on a share nine times in ten, but another choice of orbitals often changes a share by 10 to 60% of itself, and typically moves a centre by 0.1 eV, or by 0.3 for an early metal's d and 0.7 for a metal's p."}, "notes": ["Our DFT code projects the states on free atoms' orbitals, made orthogonal by Löwdin's method, and our own script averages over energy, so counts and shares are approximate.", "A shell's centre is the mean energy of the middle 80% of its filled states, over all its element's atoms, and its marks are the means around their 10% and 90% points. Its count includes its share of the bonds, so a formally empty shell has one too.", "Energies are from the Fermi level, and states are counted down to −12 eV, or −17 for La 5d, Ge 4s and Ge 4p. A shell may have gaps between its marks, so its centre is a mean and needn't be a level. Weight in a distant band can pull a mark far out, and the centre too.", "Densities of states are of both spins, and are converged to about 5%, except beside narrow peaks and in dips. Those at the Fermi level are averaged over about 0.1 eV, so beside a steep edge they take in its tail.", "The rest of the states lies in shells that aren't named, such as most elements' outer s, or in no orbital, as between the atoms. Most metals' empty p shells aren't projected on, so their neighbours' counts and shares take in part of that weight.", "The d shell of La is wide enough to take in part of the neighbours' states, so its weight in the filled states and at the Fermi level can be too high.", "The f shell of La is empty in the free atom, so its count is mixed in from other states, and its weight in the filled states and at the Fermi level depends much on the projection."], "values": {"filled_shells": {"La 5d": {"electrons_per_atom": 2.3, "centre_eV": -1.87, "lower_mark_eV": -6.4, "upper_mark_eV": -0.4}, "La 4f": {"electrons_per_atom": 0.1, "centre_eV": -1.39, "lower_mark_eV": -4.3, "upper_mark_eV": -0.4}, "Ge 4s": {"electrons_per_atom": 1.4, "centre_eV": -8.18, "lower_mark_eV": -9.5, "upper_mark_eV": -5.8}, "Ge 4p": {"electrons_per_atom": 3.1, "centre_eV": -2.09, "lower_mark_eV": -4.4, "upper_mark_eV": -0.8}}, "states_at_the_fermi_level_per_eV_per_atom": 0.34, "mean_states_per_eV_per_atom_in_ranges_from_the_fermi_level": {"−1.5 to 0 eV": 0.67, "−0.3 to 0 eV": 0.3, "0 to 0.3 eV": 0.34, "0 to 1.5 eV": 0.54}, "shares_at_the_fermi_level_percent": {"La 5d": 68, "Ge 4p": 12, "La 4f": 5, "the rest": 15}, "states_at_the_fermi_level_per_eV_per_atom_of_its_element": {"La 5d": 0.58, "La 4f": 0.04, "Ge 4s": 0.002, "Ge 4p": 0.1}}, "structure": {"cell": {"a": 7.616, "c": 4.508}, "sites": [["La", "4g", 0.1791, 0.6791, 0], ["Mg", "2b", 0, 0, 0.5], ["Ge", "4h", 0.3819, 0.8819, 0.5]], "relaxed_in": "r²SCAN", "starting_structure": "a calculated one from the Alexandria database"}, "ground_state": {"method": "r²SCAN", "program": "our DFT code", "energy_above_hull_meV_per_atom": 0, "magnetic_order": "none"}, "notes_on_the_results": {"notes": ["Within 1.5 eV of the Fermi level the density of states, per eV and atom and averaged over about 0.1 eV, is highest (1.16) at +1.35 eV. Within 1.5 eV of the Fermi level it is lowest (0.25) at +0.60 eV."]}, "run_times": {"this_property": ["Our DFT code, r²SCAN single point with density of states (10 atoms, 200 k-points, 1,215-point k-mesh for the density of states): 18 s on 16 vCPUs (AMD EPYC)."]}}